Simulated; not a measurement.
{"subject": "A step of wet etching: the Si–N bond of SiCl(OH)₂–NHSiH₃, attacked in water by water, helped by H₃PO₄, with 3 further water molecules", "context": "The cluster is a free molecule that stands for one site of nitride with leftover Cl, with no lattice to hold it. The etchant is met in hot phosphoric acid. Clusters and etchants are crossed systematically, so this needn't be a workable etch, and one step's rate isn't a film's etch rate.", "cluster_smiles": "O[Si:1](O)(Cl)[NH:2][SiH3]", "etchant_smiles": "[OH2:3].OP(O)(O)=O", "numbered_atoms": "1 is the centre, 2 leaves it, and 3 or an atom like it attacks. Protons on N, O, S and halogens are free to move, so the names are of the starting forms.", "total_charge": 0, "method": {"search": "A learned potential (OrbMol-v2), with a correction for the solvent that we fitted to DFT, searched at random for the complexes, intermediates and saddles, with protons passing directly or by way of the other molecules. It kept only paths on which the named etchant breaks the named bond, though a water may bind the centre too, and which leave the cluster's other bonds whole. So an attack by another of the molecules, on another bond or on a capping group may be faster. Most of that search ran on a quicker network that we taught to copy the potential, which then refined the lowest. All structures are closed shells, so no path by way of radicals, or of the solid's own electrons and holes, was searched.", "structures_and_vibrations": "B3LYP-D4 in PySCF, in a C-PCM continuum of water with SMD's radii (but at least 2 Å for metals), then converged the lowest candidates, followed each saddle downhill to both its ends by relaxations in short steps, and gave the vibrations, by differences of its forces. Its basis is def2-SVP on H to F, and def2-TZVP on heavier atoms without the main groups' f functions, with diffuse functions on N, chalcogens and halogens. Every structure, vibration and energy here is from DFT or beyond. ", "energies": "Final energies are single points by PySCF, in the def2-TZVPD basis with density fitting, in SMD's continuum of water at 25 °C, with SMD18's radii for Br and I and at least 2 Å for each metal. Elements past Kr have def2's scalar-relativistic core potentials, and there is no other relativity, no spin–orbit coupling and no counterpoise correction. The second continuum is C-PCM, with 1.2 times the van der Waals radii (1.32 Å for H, and at least 2.4 Å for metals) and no surface tensions. The values in a vacuum are on the same structures. There most ions with two or more negative charges don't bind their last electrons, which only the basis holds in. CCSD(T) is a composite estimate of its basis limit in a vacuum, with ωB97M-V's solvation energy added: Hartree–Fock in quadruple zeta, MP2's correlation extrapolated from triple and quadruple zeta (both by PySCF), and Psi4's DLPNO-CCSD(T) less its local MP2 in triple zeta, with its normal cut-offs, but for a tight one on pairs and looser ones on triples. The bases are jun-cc-pV(n+d)Z for H, B to F and Al to Cl, cc-pwCVnZ for the d block, and aug-cc-pwCVnZ less its highest diffuse shell for the heavier p block, with core potentials from Cu on. The d block's outer cores and the heavier p block's d shells are correlated, and other cores are frozen. On 14 small reactions of ours, the local approximation was 0.014 eV (0.6% of their mean size) from canonical CCSD(T) on average, and at most 0.04 eV (3%), and bound every complex a little too weakly.", "charges_and_bond_orders": "Charges, Wiberg's bond orders (both in intrinsic atomic orbitals) and frontier levels are ωB97M-V's in SMD. Atoms are numbered by their lines in that point's own structure, and angles are in degrees.", "free_energies": "A free energy adds to each method's energy the zero-point and thermal terms of a rigid rotor and harmonic oscillator, with Grimme's free-rotor entropy for soft modes, at 1 mol/L. Each state is the lowest arrangement that was found for it, with no symmetry number or entropy of conformers, so values are for one bond. Changes of conformer and of hydrogen bonds, the moves of protons away from an intermediate's centre or within the reactants' and products' complexes, and a metal's uptake of water are all taken to be fast.", "barriers_and_rates": "The barrier is the largest rise in free energy along the path, from the separate reactants, their complex, or any intermediate that is reached before that rise's top. B3LYP-D4, with estimated thermal terms, judges which minima off the path are so reached. But where such a minimum seemed deep enough to raise the barrier, and its way in lay within about 30 kJ/mol of that top, ωB97M-V at 25 °C settles it for all methods. Every method's barrier is along the path that is lowest by ωB97M-V, which needn't be its own lowest. Rates are Eyring's, with no tunnelling or recrossing. The continuum is that of pure water at 25 °C at every temperature, which is a rough stand-in for a hot or concentrated bath, and its own entropy is counted in the energy. Bringing molecules together costs a gas's entropy here, so a barrier from the separate reactants probably grows too fast with temperature, by roughly 15 kJ/mol in 100 K, and these rates give no reliable activation energy."}, "known_errors": "These calculations missed their check against measurements, in every method. On 31 measured rates of molecules in water, ωB97M-V's barriers are 13 kJ/mol (17%) off on average, which is over a hundredfold in rate. It orders 49 of 53 clearly different pairs of molecules' rates rightly, but its differences are about as far off as the measured ones are large. Against 19 etch rates of Si, Ge and their compounds, each taken as one site's barrier, it's 27 kJ/mol (30%) off, and orders only 16 of 21 clear pairs rightly, so it doesn't predict selectivities. Its 22 activation energies are 30 kJ/mol (51%) too low on average. No molecule tested an oxidation, fluoride's attack on Si, or any bond of Si or Ge but Si–O, and nothing tested HfO₂, ZrO₂, a low-k film or any III–V compound but AlN. For Si–N bonds, ωB97M-V's barriers are 38 kJ/mol (40%) too low on average against six etch rates of silicon nitride, and they wrongly make it faster than silica in dilute HF. Water's own path also runs in such a bath, so a barrier above water's doesn't mean that this etchant slows the step. In our own tests, three new searches in place of the one, with an earlier and less thorough way of following them up, moved 102 barriers by 4 kJ/mol (6%) on average, 13 of them by over 10, and by at most 26. Converging and vibrating the structures again in a triple-zeta basis on every atom moved 21 smaller cases' barriers by 1.2 kJ/mol (1.4%) on average, and by at most 4. The forces leave out the grid's response. Adding it, on a finer grid, moved 34 structures' free energies by 0.3 kJ/mol on average (0.4% of a typical barrier), and by at most 3.", "separate_reactants": {"about": "The zero of every level is the cluster alone at 1 mol/L, and the etchant together with its waters at 1 mol/L, each in the continuum.", "cluster": {"centre": "Si2", "centre's_charge": 1.75, "centre's_neighbours": [{"atoms": "Si2–N5", "group": "NH(Si), which leaves", "length_ang": 1.688, "bond_order": 0.81, "charge": -1.21, "hydrogen_bonds_accepted": 0}, {"atoms": "Si2–O1", "group": "OH", "length_ang": 1.632, "bond_order": 0.75, "charge": -0.9, "hydrogen_bonds_accepted": 0, "angle_from_the_leaving_atom": 106}, {"atoms": "Si2–O3", "group": "OH", "length_ang": 1.631, "bond_order": 0.77, "charge": -0.9, "hydrogen_bonds_accepted": 0, "angle_from_the_leaving_atom": 108}, {"atoms": "Si2–Cl4", "group": "Cl", "length_ang": 2.092, "bond_order": 0.81, "charge": -0.4, "hydrogen_bonds_accepted": 0, "angle_from_the_leaving_atom": 114}], "highest_filled_eV": -10.104, "lowest_empty_eV": 0.615}, "etchant_with_its_waters": {"molecules": "H₃PO₄ + 4 H₂O", "highest_filled_eV": -11.133}}, "mechanism": "associative: the centre takes a new group, and the bond breaks afterwards", "lowest_path_found": [{"point": "the reactants' complex", "molecules": "Si₂H₆NO₂Cl + H₃PO₄ + 4 H₂O", "free_energy_at_25_C_kJ_per_mol": {"ωB97M-V": 15.6, "PBE0-D3(BJ)": 7.9, "r²SCAN-D4": 7.8, "LC-ωPBE-D3(BJ)": 14.0, "ωB97M-V in C-PCM": 15.5}, "energy_without_thermal_terms_by_ωB97M-V_kJ_per_mol": -49.2, "centre": "Si2", "centre's_charge": 1.71, "centre's_neighbours": [{"atoms": "Si2–N5", "group": "NH(Si), which leaves", "length_ang": 1.692, "bond_order": 0.81, "charge": -1.2, "hydrogen_bonds_accepted": 0}, {"atoms": "Si2–O1", "group": "OH", "length_ang": 1.638, "bond_order": 0.76, "charge": -0.9, "hydrogen_bonds_accepted": 1, "angle_from_the_leaving_atom": 113}, {"atoms": "Si2–O3", "group": "OH", "length_ang": 1.637, "bond_order": 0.74, "charge": -0.89, "hydrogen_bonds_accepted": 1, "angle_from_the_leaving_atom": 106}, {"atoms": "Si2–Cl4", "group": "Cl", "length_ang": 2.079, "bond_order": 0.84, "charge": -0.38, "hydrogen_bonds_accepted": 0, "angle_from_the_leaving_atom": 113}]}, {"point": "saddle 1", "what": "Between the two ends of its descents, Si2–O15 forms.", "unstable_mode_per_cm": "128i", "that_mode_mostly_changes": ["Si2–O15"], "free_energy_at_25_C_kJ_per_mol": {"ωB97M-V": 45.7, "PBE0-D3(BJ)": 45.0, "r²SCAN-D4": 42.0, "LC-ωPBE-D3(BJ)": 47.7, "ωB97M-V in C-PCM": 41.9}, "energy_without_thermal_terms_by_ωB97M-V_kJ_per_mol": -27.0, "centre": "Si2", "centre's_charge": 1.71, "centre's_neighbours": [{"atoms": "Si2–N5", "group": "NH(Si), which leaves", "length_ang": 1.733, "bond_order": 0.74, "charge": -1.17, "hydrogen_bonds_accepted": 1}, {"atoms": "Si2–O1", "group": "OH", "length_ang": 1.635, "bond_order": 0.76, "charge": -0.89, "hydrogen_bonds_accepted": 1, "angle_from_the_leaving_atom": 117}, {"atoms": "Si2–O3", "group": "OH", "length_ang": 1.643, "bond_order": 0.75, "charge": -0.9, "hydrogen_bonds_accepted": 0, "angle_from_the_leaving_atom": 120}, {"atoms": "Si2–Cl4", "group": "Cl", "length_ang": 2.161, "bond_order": 0.73, "charge": -0.45, "hydrogen_bonds_accepted": 0, "angle_from_the_leaving_atom": 99}, {"atoms": "Si2–O15", "group": "OH₂", "length_ang": 2.312, "bond_order": 0.18, "charge": -0.72, "hydrogen_bonds_accepted": 0, "angle_from_the_leaving_atom": 80}]}, {"point": "intermediate 1", "what": "an adduct", "molecules": "Si₂H₈NO₃Cl + H₃PO₄ + 3 H₂O", "free_energy_at_25_C_kJ_per_mol": {"ωB97M-V": 38.1, "PBE0-D3(BJ)": 33.0, "r²SCAN-D4": 29.8, "LC-ωPBE-D3(BJ)": 37.8, "ωB97M-V in C-PCM": 33.3}, "energy_without_thermal_terms_by_ωB97M-V_kJ_per_mol": -37.7, "centre": "Si2", "centre's_charge": 1.75, "centre's_neighbours": [{"atoms": "Si2–N5", "group": "NH(Si), which leaves", "length_ang": 1.749, "bond_order": 0.71, "charge": -1.16, "hydrogen_bonds_accepted": 1}, {"atoms": "Si2–O1", "group": "OH", "length_ang": 1.663, "bond_order": 0.71, "charge": -0.86, "hydrogen_bonds_accepted": 1, "angle_from_the_leaving_atom": 118}, {"atoms": "Si2–O3", "group": "OH", "length_ang": 1.649, "bond_order": 0.75, "charge": -0.9, "hydrogen_bonds_accepted": 0, "angle_from_the_leaving_atom": 123}, {"atoms": "Si2–Cl4", "group": "Cl", "length_ang": 2.402, "bond_order": 0.49, "charge": -0.6, "hydrogen_bonds_accepted": 0, "angle_from_the_leaving_atom": 90}, {"atoms": "Si2–O15", "group": "OH₂", "length_ang": 1.802, "bond_order": 0.46, "charge": -0.72, "hydrogen_bonds_accepted": 0, "angle_from_the_leaving_atom": 90}]}, {"point": "saddle 2", "what": "Between the two ends of its descents, H25 moves from O10 to N5 and H32 moves from O15 to O11.", "unstable_mode_per_cm": "923i", "that_mode_mostly_changes": ["N5–H25", "O10–H25"], "free_energy_at_25_C_kJ_per_mol": {"ωB97M-V": 48.8, "PBE0-D3(BJ)": 39.3, "r²SCAN-D4": 36.1, "LC-ωPBE-D3(BJ)": 41.0, "ωB97M-V in C-PCM": 48.5}, "energy_without_thermal_terms_by_ωB97M-V_kJ_per_mol": -15.7, "centre": "Si2", "centre's_charge": 1.73, "centre's_neighbours": [{"atoms": "Si2–N5", "group": "NH(Si), which leaves", "length_ang": 1.787, "bond_order": 0.64, "charge": -1.08, "hydrogen_bonds_accepted": 1}, {"atoms": "Si2–O1", "group": "OH", "length_ang": 1.658, "bond_order": 0.73, "charge": -0.86, "hydrogen_bonds_accepted": 1, "angle_from_the_leaving_atom": 117}, {"atoms": "Si2–O3", "group": "OH", "length_ang": 1.646, "bond_order": 0.76, "charge": -0.89, "hydrogen_bonds_accepted": 0, "angle_from_the_leaving_atom": 121}, {"atoms": "Si2–Cl4", "group": "Cl", "length_ang": 2.236, "bond_order": 0.64, "charge": -0.51, "hydrogen_bonds_accepted": 0, "angle_from_the_leaving_atom": 93}, {"atoms": "Si2–O15", "group": "OH₂", "length_ang": 1.904, "bond_order": 0.39, "charge": -0.71, "hydrogen_bonds_accepted": 0, "angle_from_the_leaving_atom": 85}], "other_changing_bonds": [{"atoms": "N5–H25", "length_ang": 1.321, "bond_order": 0.39}, {"atoms": "O10–H25", "length_ang": 1.188, "bond_order": 0.44}, {"atoms": "O11–H32", "length_ang": 1.476, "bond_order": 0.21}, {"atoms": "O15–H32", "length_ang": 1.04, "bond_order": 0.62}]}, {"point": "intermediate 2", "what": "an adduct", "molecules": "Si₂H₈NO₃Cl + H₃PO₄ + 3 H₂O", "free_energy_at_25_C_kJ_per_mol": {"ωB97M-V": -1.9, "PBE0-D3(BJ)": -4.5, "r²SCAN-D4": -6.1, "LC-ωPBE-D3(BJ)": -3.8, "ωB97M-V in C-PCM": -3.0}, "energy_without_thermal_terms_by_ωB97M-V_kJ_per_mol": -77.0, "centre": "Si2", "centre's_charge": 1.76, "centre's_neighbours": [{"atoms": "Si2–N5", "group": "NH₂(Si), which leaves", "length_ang": 1.908, "bond_order": 0.47, "charge": -0.94, "hydrogen_bonds_accepted": 0}, {"atoms": "Si2–O1", "group": "OH", "length_ang": 1.649, "bond_order": 0.75, "charge": -0.9, "hydrogen_bonds_accepted": 0, "angle_from_the_leaving_atom": 89}, {"atoms": "Si2–O3", "group": "OH", "length_ang": 1.666, "bond_order": 0.7, "charge": -0.86, "hydrogen_bonds_accepted": 1, "angle_from_the_leaving_atom": 91}, {"atoms": "Si2–Cl4", "group": "Cl", "length_ang": 2.36, "bond_order": 0.54, "charge": -0.57, "hydrogen_bonds_accepted": 0, "angle_from_the_leaving_atom": 179}, {"atoms": "Si2–O13", "group": "OH", "length_ang": 1.663, "bond_order": 0.69, "charge": -0.87, "hydrogen_bonds_accepted": 1, "angle_from_the_leaving_atom": 89}]}, {"point": "saddle 3", "what": "Between the two ends of its descents, Si2–N5 breaks.", "unstable_mode_per_cm": "96i", "that_mode_mostly_changes": ["Si2–N5"], "free_energy_at_25_C_kJ_per_mol": {"ωB97M-V": 16.8, "PBE0-D3(BJ)": 17.7, "r²SCAN-D4": 10.8, "LC-ωPBE-D3(BJ)": 19.1, "ωB97M-V in C-PCM": 14.5}, "energy_without_thermal_terms_by_ωB97M-V_kJ_per_mol": -46.8, "centre": "Si2", "centre's_charge": 1.77, "centre's_neighbours": [{"atoms": "Si2–N5", "group": "NH₂(Si), which leaves", "length_ang": 2.766, "bond_order": 0.1, "charge": -1.0, "hydrogen_bonds_accepted": 0}, {"atoms": "Si2–O1", "group": "OH", "length_ang": 1.63, "bond_order": 0.77, "charge": -0.89, "hydrogen_bonds_accepted": 0, "angle_from_the_leaving_atom": 75}, {"atoms": "Si2–O3", "group": "OH", "length_ang": 1.647, "bond_order": 0.7, "charge": -0.86, "hydrogen_bonds_accepted": 1, "angle_from_the_leaving_atom": 77}, {"atoms": "Si2–Cl4", "group": "Cl", "length_ang": 2.111, "bond_order": 0.8, "charge": -0.41, "hydrogen_bonds_accepted": 0, "angle_from_the_leaving_atom": 178}, {"atoms": "Si2–O13", "group": "OH", "length_ang": 1.623, "bond_order": 0.77, "charge": -0.9, "hydrogen_bonds_accepted": 1, "angle_from_the_leaving_atom": 79}]}, {"point": "the products' complex", "molecules": "SiH₃O₃Cl + H₂PO₄⁻ + SiH₆N⁺ + 3 H₂O", "free_energy_at_25_C_kJ_per_mol": {"ωB97M-V": -23.1, "PBE0-D3(BJ)": -31.7, "r²SCAN-D4": -33.5, "LC-ωPBE-D3(BJ)": -26.2, "ωB97M-V in C-PCM": -20.1}, "energy_without_thermal_terms_by_ωB97M-V_kJ_per_mol": -93.5, "centre": "Si2", "centre's_charge": 1.78, "centre's_neighbours": [{"atoms": "Si2–N5", "group": "NH₃(Si), which leaves", "length_ang": 3.785, "bond_order": 0, "charge": -0.8, "hydrogen_bonds_accepted": 0}, {"atoms": "Si2–O1", "group": "OH", "length_ang": 1.624, "bond_order": 0.77, "charge": -0.92, "hydrogen_bonds_accepted": 1}, {"atoms": "Si2–O3", "group": "OH", "length_ang": 1.617, "bond_order": 0.78, "charge": -0.92, "hydrogen_bonds_accepted": 1}, {"atoms": "Si2–Cl4", "group": "Cl", "length_ang": 2.081, "bond_order": 0.82, "charge": -0.39, "hydrogen_bonds_accepted": 0}, {"atoms": "Si2–O15", "group": "OH", "length_ang": 1.627, "bond_order": 0.77, "charge": -0.9, "hydrogen_bonds_accepted": 0}]}], "barrier": {"at_25_C_kJ_per_mol": {"ωB97M-V": 48.8, "PBE0-D3(BJ)": 45.0, "r²SCAN-D4": 42.0, "LC-ωPBE-D3(BJ)": 47.7, "ωB97M-V in C-PCM": 48.5}, "range_over_the_methods_kJ_per_mol": 6.8, "that_range_as_percent_of_ωB97M-V's_barrier": 14, "by_ωB97M-V_it_runs": "from the separate reactants to saddle 2", "its_parts_by_ωB97M-V_kJ_per_mol": {"energy_in_a_vacuum": -63.4, "the_continuum": 47.7, "zero_point_energy": 3.9, "thermal_enthalpy": -4.2, "minus_T_times_entropy": 65.0}, "the_same_rise_by_the_structures'_B3LYP-D4_kJ_per_mol": 48.1}, "rates": [{"celsius": 25, "barrier_by_ωB97M-V_kJ_per_mol": 48.8, "log10_of_the_rate_per_second_with_1_mol_per_L_of_etchant": {"ωB97M-V": 4.2, "PBE0-D3(BJ)": 4.9, "r²SCAN-D4": 5.4, "LC-ωPBE-D3(BJ)": 4.4, "ωB97M-V in C-PCM": 4.3}, "log10_of_the_dilute_rate_constant_from_the_separate_reactants_by_ωB97M-V_L_per_mol_s": 4.2}, {"celsius": 80, "barrier_by_ωB97M-V_kJ_per_mol": 61.0, "log10_of_the_rate_per_second_with_1_mol_per_L_of_etchant": {"ωB97M-V": 3.8, "PBE0-D3(BJ)": 4.4, "r²SCAN-D4": 4.9, "LC-ωPBE-D3(BJ)": 4.0, "ωB97M-V in C-PCM": 3.9}}, {"celsius": 160, "barrier_by_ωB97M-V_kJ_per_mol": 78.8, "log10_of_the_rate_per_second_with_1_mol_per_L_of_etchant": {"ωB97M-V": 3.4, "PBE0-D3(BJ)": 4.0, "r²SCAN-D4": 4.3, "LC-ωPBE-D3(BJ)": 3.7, "ωB97M-V in C-PCM": 3.5}}], "ways_into_side_wells": [{"from": "the reactants' complex", "to": "an adduct", "point": "saddle 4", "what": "Between the two ends of its descents, Si2–O12 forms.", "unstable_mode_per_cm": "164i", "that_mode_mostly_changes": ["Si2–O12"], "free_energy_at_25_C_kJ_per_mol": {"ωB97M-V": 64.1, "PBE0-D3(BJ)": 65.9, "r²SCAN-D4": 64.8, "LC-ωPBE-D3(BJ)": 62.4, "ωB97M-V in C-PCM": 67.4}, "energy_without_thermal_terms_by_ωB97M-V_kJ_per_mol": -4.0, "centre": "Si2", "centre's_charge": 1.72, "centre's_neighbours": [{"atoms": "Si2–N5", "group": "NH₂(Si), which leaves", "length_ang": 1.828, "bond_order": 0.56, "charge": -0.96, "hydrogen_bonds_accepted": 0}, {"atoms": "Si2–O1", "group": "OH", "length_ang": 1.622, "bond_order": 0.78, "charge": -0.88, "hydrogen_bonds_accepted": 1, "angle_from_the_leaving_atom": 114}, {"atoms": "Si2–O3", "group": "OH", "length_ang": 1.602, "bond_order": 0.86, "charge": -0.9, "hydrogen_bonds_accepted": 0, "angle_from_the_leaving_atom": 118}, {"atoms": "Si2–Cl4", "group": "Cl", "length_ang": 2.136, "bond_order": 0.74, "charge": -0.42, "hydrogen_bonds_accepted": 0, "angle_from_the_leaving_atom": 95}, {"atoms": "Si2–O12", "group": "O(P)", "length_ang": 2.332, "bond_order": 0.2, "charge": -1.02, "hydrogen_bonds_accepted": 1, "angle_from_the_leaving_atom": 76}]}, {"from": "the reactants' complex", "to": "an adduct", "point": "saddle 5", "what": "Between the two ends of its descents, Si2–O15 forms.", "unstable_mode_per_cm": "150i", "that_mode_mostly_changes": ["Si2–O15"], "free_energy_at_25_C_kJ_per_mol": {"ωB97M-V": 67.1, "PBE0-D3(BJ)": 67.1, "r²SCAN-D4": 64.6, "LC-ωPBE-D3(BJ)": 67.4, "ωB97M-V in C-PCM": 75.5}, "energy_without_thermal_terms_by_ωB97M-V_kJ_per_mol": -6.3, "centre": "Si2", "centre's_charge": 1.69, "centre's_neighbours": [{"atoms": "Si2–N5", "group": "NH₂(Si), which leaves", "length_ang": 1.874, "bond_order": 0.52, "charge": -0.95, "hydrogen_bonds_accepted": 0}, {"atoms": "Si2–O1", "group": "OH", "length_ang": 1.619, "bond_order": 0.81, "charge": -0.91, "hydrogen_bonds_accepted": 0, "angle_from_the_leaving_atom": 94}, {"atoms": "Si2–O3", "group": "OH", "length_ang": 1.616, "bond_order": 0.79, "charge": -0.92, "hydrogen_bonds_accepted": 0, "angle_from_the_leaving_atom": 95}, {"atoms": "Si2–Cl4", "group": "Cl", "length_ang": 2.091, "bond_order": 0.82, "charge": -0.37, "hydrogen_bonds_accepted": 0, "angle_from_the_leaving_atom": 95}, {"atoms": "Si2–O15", "group": "OH₂", "length_ang": 2.257, "bond_order": 0.24, "charge": -0.71, "hydrogen_bonds_accepted": 1, "angle_from_the_leaving_atom": 178}]}, {"from": "an adduct", "to": "an adduct", "point": "saddle 6", "what": "Between the two ends of its descents, Si2–O12 forms.", "unstable_mode_per_cm": "101i", "that_mode_mostly_changes": ["Si2–O12"], "free_energy_at_25_C_kJ_per_mol": {"ωB97M-V": 70.1, "PBE0-D3(BJ)": 73.1, "r²SCAN-D4": 68.6, "LC-ωPBE-D3(BJ)": 68.3, "ωB97M-V in C-PCM": 69.2}, "energy_without_thermal_terms_by_ωB97M-V_kJ_per_mol": -13.0, "centre": "Si2", "centre's_charge": 1.69, "centre's_neighbours": [{"atoms": "Si2–N5", "group": "NH₂(Si), which leaves", "length_ang": 1.938, "bond_order": 0.47, "charge": -0.93, "hydrogen_bonds_accepted": 0}, {"atoms": "Si2–O1", "group": "OH", "length_ang": 1.673, "bond_order": 0.7, "charge": -0.92, "hydrogen_bonds_accepted": 0, "angle_from_the_leaving_atom": 91}, {"atoms": "Si2–O3", "group": "OH", "length_ang": 1.688, "bond_order": 0.67, "charge": -0.87, "hydrogen_bonds_accepted": 1, "angle_from_the_leaving_atom": 85}, {"atoms": "Si2–Cl4", "group": "Cl", "length_ang": 2.119, "bond_order": 0.77, "charge": -0.42, "hydrogen_bonds_accepted": 0, "angle_from_the_leaving_atom": 96}, {"atoms": "Si2–O12", "group": "O(P)", "length_ang": 2.589, "bond_order": 0.12, "charge": -1.06, "hydrogen_bonds_accepted": 0, "angle_from_the_leaving_atom": 76}, {"atoms": "Si2–O13", "group": "OH₂", "length_ang": 1.841, "bond_order": 0.47, "charge": -0.71, "hydrogen_bonds_accepted": 0, "angle_from_the_leaving_atom": 167}]}, {"from": "an adduct", "to": "an adduct", "point": "saddle 7", "what": "Between the two ends of its descents, Si2–O7 breaks.", "unstable_mode_per_cm": "90i", "that_mode_mostly_changes": ["Si2–O7"], "free_energy_at_25_C_kJ_per_mol": {"ωB97M-V": 39.3, "PBE0-D3(BJ)": 45.2, "r²SCAN-D4": 42.2, "LC-ωPBE-D3(BJ)": 39.2, "ωB97M-V in C-PCM": 41.9}, "energy_without_thermal_terms_by_ωB97M-V_kJ_per_mol": -41.4, "centre": "Si2", "centre's_charge": 1.71, "centre's_neighbours": [{"atoms": "Si2–N5", "group": "NH₂(Si), which leaves", "length_ang": 1.92, "bond_order": 0.5, "charge": -0.92, "hydrogen_bonds_accepted": 0}, {"atoms": "Si2–O1", "group": "OH", "length_ang": 1.679, "bond_order": 0.66, "charge": -0.88, "hydrogen_bonds_accepted": 1, "angle_from_the_leaving_atom": 97}, {"atoms": "Si2–O3", "group": "OH", "length_ang": 1.671, "bond_order": 0.72, "charge": -0.9, "hydrogen_bonds_accepted": 0, "angle_from_the_leaving_atom": 157}, {"atoms": "Si2–Cl4", "group": "Cl", "length_ang": 2.274, "bond_order": 0.61, "charge": -0.52, "hydrogen_bonds_accepted": 0, "angle_from_the_leaving_atom": 85}, {"atoms": "Si2–O7", "group": "OH₂", "length_ang": 2.534, "bond_order": 0.14, "charge": -0.76, "hydrogen_bonds_accepted": 0, "angle_from_the_leaving_atom": 74}, {"atoms": "Si2–O12", "group": "O(P)", "length_ang": 1.732, "bond_order": 0.54, "charge": -0.98, "hydrogen_bonds_accepted": 0, "angle_from_the_leaving_atom": 86}]}, {"from": "the reactants' complex", "to": "an adduct", "point": "saddle 8", "what": "Between the two ends of its descents, Si2–O12 forms.", "unstable_mode_per_cm": "145i", "that_mode_mostly_changes": ["Si2–O12"], "free_energy_at_25_C_kJ_per_mol": {"ωB97M-V": 56.4, "PBE0-D3(BJ)": 56.9, "r²SCAN-D4": 52.6, "LC-ωPBE-D3(BJ)": 58.5, "ωB97M-V in C-PCM": 67.7}, "energy_without_thermal_terms_by_ωB97M-V_kJ_per_mol": -27.9, "centre": "Si2", "centre's_charge": 1.71, "centre's_neighbours": [{"atoms": "Si2–N5", "group": "NH(Si), which leaves", "length_ang": 1.698, "bond_order": 0.83, "charge": -1.18, "hydrogen_bonds_accepted": 0}, {"atoms": "Si2–O1", "group": "OH", "length_ang": 1.669, "bond_order": 0.68, "charge": -0.85, "hydrogen_bonds_accepted": 2, "angle_from_the_leaving_atom": 119}, {"atoms": "Si2–O3", "group": "OH", "length_ang": 1.643, "bond_order": 0.74, "charge": -0.89, "hydrogen_bonds_accepted": 1, "angle_from_the_leaving_atom": 121}, {"atoms": "Si2–Cl4", "group": "Cl", "length_ang": 2.155, "bond_order": 0.74, "charge": -0.45, "hydrogen_bonds_accepted": 0, "angle_from_the_leaving_atom": 100}, {"atoms": "Si2–O12", "group": "O(P)", "length_ang": 2.353, "bond_order": 0.18, "charge": -1.0, "hydrogen_bonds_accepted": 1, "angle_from_the_leaving_atom": 79}]}], "net_reaction": {"about": "That bond's reaction with the neutral reagent, between separate molecules in the continuum with no explicit water, each at 1 mol/L but for water, which is pure. Against eight measured equilibria, ωB97M-V's net reactions are 28 kJ/mol (109%) too favourable for the four in which HF replaces a borate's OH, and 6 (47%) off on average for the rest.", "smiles": "O + O[Si](O)(Cl)N[SiH3] >> N[SiH3] + O[Si](O)(O)Cl", "free_energy_at_25_C_kJ_per_mol": {"ωB97M-V": -34.1, "PBE0-D3(BJ)": -31.5, "r²SCAN-D4": -37.3, "LC-ωPBE-D3(BJ)": -29.9, "CCSD(T)": -32.8, "ωB97M-V in C-PCM": -38.2}, "energy_without_thermal_terms_by_ωB97M-V_kJ_per_mol": -19.5}, "other_saddles_or_held_points": {"about": "These are the structures' own B3LYP-D4 energies, with no thermal terms, above the reactants' complex. None is on the paths above.", "list": [{"between": ["an adduct", "an adduct"], "is_a_saddle": true, "energy_kJ_per_mol": 22.0, "changing_bonds_ang": ["O–H 1.15", "O–H 1.27"]}, {"between": ["an adduct", "a side reaction's product"], "is_a_saddle": true, "energy_kJ_per_mol": 29.1, "changing_bonds_ang": ["Si–Cl 2.43", "O–H 1.19", "O–H 1.22"]}, {"between": ["intermediate 1", "an adduct"], "is_a_saddle": true, "energy_kJ_per_mol": 32.9, "changing_bonds_ang": ["N–H 1.32", "O–H 1.19"]}, {"between": ["intermediate 1", "a side reaction's product"], "is_a_saddle": true, "energy_kJ_per_mol": 41.8, "changing_bonds_ang": ["Si–Cl 2.32", "N–H 1.32", "O–H 1.19", "O–H 1.41", "O–H 1.06"]}, {"between": ["an adduct", "an adduct"], "is_a_saddle": true, "energy_kJ_per_mol": 49.0, "changing_bonds_ang": ["O–H 1.05", "O–H 1.45", "O–H 6.15"]}, {"between": ["intermediate 2", "an adduct"], "is_a_saddle": true, "energy_kJ_per_mol": 53.4, "changing_bonds_ang": ["Si–O 2.46"]}]}, "starts_in_the_search": 9328, "series": ["Si(OH)₂R–NHSiH₃, in which what changes is the group R on the centre", "SiCl(OH)₂–NHSiH₃ with each etchant"], "structures_ang": {"the separate cluster": ["O 1.765 0.213 0.268", "Si 0.550 0.442 -0.798", "O 0.817 -0.125 -2.304", "Cl 0.283 2.509 -0.977", "N -0.790 -0.360 -0.156", "Si -1.158 -0.735 1.505", "H 2.536 0.800 0.277", "H 1.335 0.393 -2.939", "H -1.511 -0.622 -0.831", "H -2.620 -0.955 1.602", "H -0.752 0.394 2.377", "H -0.455 -1.956 1.975"], "the reactants' complex": ["O 0.401 0.776 2.071", "Si -1.199 0.698 1.729", "O -1.596 -0.661 0.908", "Cl -2.078 0.614 3.611", "N -1.751 1.995 0.792", "Si -2.884 2.017 -0.530", "O -1.159 -2.916 2.173", "O 1.601 0.402 -0.285", "P 1.471 -0.975 -0.860", "O 2.051 -2.092 0.073", "O -0.038 -1.318 -1.187", "O 2.230 -1.225 -2.190", "O 1.372 -1.835 2.584", "O 0.847 2.323 -2.144", "O 1.930 0.597 -3.941", "H 0.966 0.746 1.249", "H -1.514 -1.548 1.381", "H -1.356 2.906 1.033", "H -3.449 3.383 -0.626", "H -2.232 1.686 -1.826", "H -3.961 1.029 -0.289", "H -1.120 -3.669 1.563", "H -0.223 -2.724 2.408", "H 1.045 1.714 -1.394", "H 1.824 -2.008 1.057", "H -0.682 -1.061 -0.468", "H 2.040 -2.015 3.265", "H 1.135 -0.886 2.667", "H -0.116 2.284 -2.249", "H 1.543 1.325 -3.384", "H 2.127 -0.500 -2.923", "H 2.778 0.938 -4.266"], "saddle 1": ["O 0.540 -0.915 1.879", "Si -0.953 -1.465 1.507", "O -2.098 -1.323 2.677", "Cl -0.555 -3.583 1.671", "N -1.411 -1.394 -0.163", "Si -2.735 -0.455 -0.853", "O 0.734 3.135 -2.439", "O 2.445 1.223 -2.193", "P 1.975 0.226 -1.091", "O 0.706 -0.486 -1.694", "O 1.682 0.849 0.240", "O 3.148 -0.805 -1.034", "O -0.155 2.779 0.182", "O 2.912 -2.245 1.107", "O -1.590 0.751 1.342", "H 0.897 -0.139 1.371", "H -2.359 -2.142 3.122", "H -1.371 -2.323 -0.589", "H -2.290 0.872 -1.327", "H -3.163 -1.242 -2.039", "H -3.895 -0.320 0.056", "H 0.289 3.113 -1.557", "H 0.039 2.930 -3.084", "H 1.783 1.992 -2.354", "H -0.014 -0.799 -1.060", "H 2.796 -3.192 0.932", "H 0.630 2.181 0.279", "H 0.013 3.538 0.761", "H 3.103 -1.419 -0.217", "H 2.051 -1.934 1.468", "H -2.058 1.065 2.130", "H -1.095 1.523 0.971"], "intermediate 1": ["O 0.716 -1.720 0.736", "Si -0.936 -1.596 0.583", "O -1.893 -1.786 1.912", "Cl -1.006 -3.967 0.202", "N -1.587 -1.318 -1.016", "Si -2.993 -0.292 -1.314", "O -0.114 1.175 3.088", "O 1.271 2.002 -3.220", "P 1.117 1.057 -1.966", "O 0.450 -0.260 -2.495", "O 0.346 1.648 -0.829", "O 2.615 0.784 -1.648", "O 2.896 -0.096 0.747", "O 1.785 2.355 1.557", "O -0.906 0.179 0.895", "H 1.056 -2.620 0.619", "H -2.130 -2.703 2.116", "H -1.669 -2.195 -1.537", "H -2.572 1.113 -1.505", "H -3.627 -0.795 -2.554", "H -3.963 -0.355 -0.195", "H 0.604 1.713 2.656", "H -0.728 1.815 3.479", "H 0.443 2.207 -3.689", "H -0.309 -0.652 -1.936", "H 1.272 2.349 0.723", "H 3.683 -0.623 0.956", "H 2.117 -0.703 0.828", "H 2.796 0.419 -0.706", "H 2.355 1.565 1.449", "H -0.667 0.538 1.833", "H -0.421 0.766 0.229"], "saddle 2": ["O 0.522 -0.409 2.552", "Si -1.110 -0.512 2.279", "O -2.207 -0.259 3.479", "Cl -1.041 -2.730 2.559", "N -1.639 -0.659 0.579", "Si -3.089 0.225 -0.006", "O 1.990 0.888 -4.069", "O 1.245 2.180 -1.962", "P 1.112 1.306 -0.670", "O 0.203 0.086 -0.952", "O 0.605 2.170 0.450", "O 2.568 0.755 -0.419", "O 0.804 -1.405 -3.205", "O 2.581 -1.415 1.017", "O -1.217 1.365 1.977", "H 0.899 0.483 2.602", "H -2.483 -1.045 3.974", "H -1.717 -1.649 0.324", "H -4.046 0.437 1.098", "H -2.659 1.512 -0.586", "H -3.686 -0.637 -1.050", "H 2.954 0.793 -4.124", "H 1.645 -0.018 -3.853", "H 1.575 1.693 -2.799", "H -0.653 -0.255 -0.202", "H 2.323 -2.184 0.485", "H 1.407 -2.125 -2.965", "H 0.560 -0.980 -2.351", "H 2.603 -0.103 0.127", "H 1.810 -1.233 1.603", "H -1.376 1.944 2.741", "H -0.486 1.781 1.365"], "intermediate 2": ["O -3.731 -1.741 -0.216", "Si -2.303 -1.488 0.570", "O -1.005 -2.496 0.298", "Cl -3.008 -2.883 2.338", "N -1.747 -0.339 -0.849", "Si -2.432 1.345 -0.887", "O 1.901 2.630 -1.081", "O 1.446 -2.206 -0.647", "P 2.146 -0.811 -0.466", "O 2.286 -0.499 1.065", "O 3.472 -0.814 -1.133", "O 1.098 0.211 -1.046", "O -2.112 -0.227 1.638", "O 0.401 0.851 2.170", "O 4.413 1.748 -1.588", "H -4.365 -2.316 0.238", "H -0.969 -3.278 0.872", "H -1.960 -0.817 -1.735", "H -2.371 1.782 -2.298", "H -1.565 2.177 -0.036", "H -3.824 1.298 -0.408", "H 1.839 3.046 -0.207", "H 0.513 -2.286 -0.286", "H -0.714 -0.238 -0.857", "H 1.512 0.003 1.510", "H 5.094 1.961 -0.932", "H -2.421 -0.395 2.541", "H 4.180 0.803 -1.420", "H 0.476 0.832 3.137", "H -0.492 0.488 1.973", "H 2.868 2.452 -1.225", "H 1.375 1.205 -1.033"], "saddle 3": ["O -3.553 -0.923 0.304", "Si -2.131 -1.116 1.077", "O -1.016 -2.084 0.346", "Cl -2.684 -2.200 2.803", "N -1.499 0.269 -1.231", "Si -1.415 -0.761 -2.628", "O 0.966 3.004 -1.367", "O 1.525 -1.290 -0.034", "P 1.937 0.057 0.681", "O 2.366 -0.266 2.149", "O 3.277 0.459 0.007", "O 0.839 1.075 0.606", "O -1.439 0.212 1.703", "O 0.412 -0.122 3.829", "O 3.057 1.551 -2.280", "H -4.342 -1.316 0.709", "H -1.054 -3.041 0.501", "H -0.628 0.743 -0.987", "H -1.483 -0.025 -3.922", "H -2.549 -1.717 -2.606", "H -0.130 -1.494 -2.584", "H 1.235 3.865 -1.012", "H 0.583 -1.591 0.103", "H -2.254 0.954 -1.217", "H 1.609 -0.236 2.838", "H 3.206 0.855 -0.948", "H -0.662 0.625 1.234", "H 2.754 0.939 -2.969", "H 0.272 -0.943 4.327", "H -0.368 -0.039 3.238", "H 2.283 2.145 -2.087", "H 0.886 2.412 -0.583"], "the products' complex": ["O -1.222 -0.841 -1.326", "Si -2.120 -1.721 -0.297", "O -2.017 -1.253 1.247", "Cl -1.505 -3.702 -0.465", "N -0.407 1.643 -0.023", "Si -0.085 3.243 -0.817", "O 1.267 -1.546 -1.803", "O 2.687 -1.174 2.877", "P 1.591 -0.932 1.731", "O 1.823 0.388 1.035", "O 1.886 -2.135 0.728", "O 0.265 -1.110 2.415", "O -2.499 1.434 1.889", "O 2.907 0.517 -1.452", "O -3.700 -1.584 -0.662", "H -0.291 -1.126 -1.565", "H -1.106 -1.220 1.700", "H -1.155 1.697 0.710", "H -1.355 3.665 -1.437", "H 0.977 3.009 -1.814", "H 0.346 4.154 0.260", "H -0.730 0.910 -0.684", "H 1.489 -2.162 -2.519", "H 3.605 -1.059 2.579", "H 2.571 0.555 -0.520", "H 1.638 -1.971 -0.226", "H -2.522 0.465 1.732", "H -3.353 1.763 1.570", "H 1.886 -0.767 -1.877", "H 2.669 1.369 -1.849", "H 0.447 1.228 0.438", "H -3.988 -1.735 -1.575"], "saddle 4": ["O 0.715 -1.566 0.871", "Si 1.033 -0.412 -0.224", "O 1.090 -0.724 -1.795", "Cl 3.109 -0.040 0.108", "N 0.502 1.257 0.300", "Si 1.129 2.736 -0.596", "O 1.267 1.405 3.026", "O -1.719 -2.585 0.664", "P -2.301 -1.549 -0.399", "O -2.741 -2.233 -1.652", "O -3.633 -0.975 0.283", "O -1.276 -0.440 -0.550", "O 1.711 -1.321 3.251", "O -1.598 1.636 -2.335", "O -0.801 -1.549 -3.440", "H 1.160 -1.533 1.782", "H -0.529 1.247 0.284", "H 0.761 1.362 1.315", "H 1.462 2.321 -1.967", "H 2.314 3.179 0.159", "H 0.040 3.726 -0.536", "H 0.572 1.753 3.608", "H 0.306 -1.016 -2.351", "H -0.781 -2.336 0.895", "H -0.472 -2.336 -3.900", "H -3.482 -0.516 1.128", "H 1.643 -0.340 3.322", "H 2.657 -1.520 3.330", "H -1.564 0.836 -1.764", "H -1.049 1.409 -3.099", "H -1.555 -1.867 -2.881", "H 2.028 1.992 3.163"], "saddle 5": ["O 0.112 -1.811 0.130", "Si 0.227 -0.664 1.267", "O 0.650 0.862 0.946", "Cl -0.678 -0.973 3.127", "N 1.931 -1.204 1.829", "Si 3.163 -1.433 0.501", "O -0.076 1.947 -1.371", "O -2.813 0.294 -3.111", "P -1.731 -0.875 -2.939", "O -1.881 -1.463 -1.542", "O -0.304 -0.156 -3.047", "O -1.862 -1.811 -4.090", "O 2.865 0.765 3.641", "O -2.751 2.024 -1.027", "O -1.857 -0.069 0.637", "H -0.607 -1.776 -0.565", "H 0.324 1.318 0.122", "H 2.286 -0.492 2.515", "H 2.873 -0.446 -0.552", "H 3.029 -2.823 0.031", "H 4.482 -1.194 1.121", "H -1.019 2.235 -1.313", "H 0.434 2.712 -1.676", "H -3.423 2.693 -0.827", "H 1.869 -2.079 2.368", "H -0.168 0.606 -2.420", "H 2.383 0.695 4.480", "H 2.621 1.639 3.296", "H -2.858 0.935 -2.351", "H -2.645 1.474 -0.224", "H -2.044 -0.563 -0.221", "H -2.533 -0.366 1.267"], "saddle 6": ["O -0.537 0.146 -2.724", "Si -1.101 0.585 -1.212", "O -0.976 0.905 0.441", "Cl -3.118 1.041 -1.671", "N -0.413 2.381 -1.447", "Si -0.817 3.656 -0.221", "O 0.494 -2.849 -1.348", "O 2.062 -1.678 0.529", "P 2.115 -0.196 0.251", "O 3.643 0.287 0.221", "O 1.500 0.616 1.486", "O 1.464 0.288 -1.011", "O -1.388 -1.195 -0.841", "O -1.804 -1.392 1.723", "O 0.440 -2.626 2.478", "H 0.425 0.012 -2.716", "H -1.382 0.253 1.052", "H -0.638 2.697 -2.398", "H 0.105 3.502 0.916", "H -0.579 4.950 -0.901", "H -2.235 3.535 0.155", "H 1.136 -2.527 -0.660", "H 0.254 -3.751 -1.084", "H 0.609 2.234 -1.456", "H 4.229 -0.199 0.826", "H 0.568 0.874 1.264", "H -0.666 -1.873 -1.122", "H -1.634 -1.415 0.110", "H -1.018 -1.879 2.100", "H -2.602 -1.772 2.120", "H 1.075 -2.268 1.804", "H 0.791 -2.342 3.335"], "saddle 7": ["O -0.849 1.428 -1.125", "Si -1.105 0.969 0.470", "O -0.029 1.870 1.377", "Cl -2.733 2.502 0.882", "N -2.555 -0.247 0.148", "Si -2.183 -1.886 -0.560", "O -1.757 0.054 2.741", "O 1.372 -2.419 0.659", "P 1.044 -1.063 1.382", "O 2.313 -0.142 1.287", "O 0.657 -1.280 2.799", "O -0.086 -0.431 0.512", "O 1.525 2.774 -1.581", "O 1.898 -1.946 -1.844", "O 2.935 0.524 -1.157", "H -0.627 0.715 -1.743", "H -0.367 2.724 1.679", "H -3.016 -0.383 1.059", "H -1.661 -2.745 0.512", "H -1.255 -1.698 -1.690", "H -3.487 -2.391 -1.044", "H -1.805 0.793 3.366", "H -0.942 -0.444 2.987", "H 3.877 0.673 -1.333", "H 2.595 0.130 0.351", "H 1.571 -2.310 -0.334", "H 1.512 3.086 -2.498", "H 0.624 2.405 -1.421", "H 1.063 -1.846 -2.327", "H -3.254 0.237 -0.429", "H 2.257 -1.031 -1.750", "H 2.469 1.379 -1.375"], "saddle 8": ["O -1.114 1.897 0.260", "Si 0.447 1.786 -0.320", "O 1.537 1.336 0.824", "Cl 0.889 3.895 -0.381", "N 0.687 1.383 -1.953", "Si 0.426 -0.058 -2.892", "O 0.676 0.146 3.260", "O -0.737 -2.565 1.102", "P -1.165 -1.276 0.458", "O -1.742 -0.318 1.608", "O -2.391 -1.596 -0.495", "O -0.102 -0.501 -0.296", "O 1.387 -2.184 2.432", "O -3.199 0.769 -1.409", "O 2.461 -1.211 0.273", "H -1.398 2.780 0.545", "H 2.030 0.502 0.647", "H -2.532 1.308 -0.936", "H 1.307 -1.195 -2.535", "H -0.979 -0.513 -2.951", "H 0.806 0.356 -4.273", "H 0.997 0.695 2.510", "H -0.277 0.054 3.073", "H 1.995 -1.934 1.667", "H -1.684 0.624 1.308", "H -2.756 -0.763 -0.925", "H 1.160 -1.275 2.866", "H 0.503 -2.439 1.939", "H -2.993 0.887 -2.349", "H 1.033 2.164 -2.510", "H 1.597 -1.215 -0.200", "H 3.131 -1.539 -0.347"]}, "run_times": ["search by a learned potential (OrbMol-v2) plus a model of solvation (32 atoms): 899 s on 32 vCPUs (AMD EPYC).", "convergence of saddles, with the descents to their ends, by B3LYP-D4 in C-PCM water, in PySCF, 15 runs (32 atoms): 171 to 1,681 s each on 16 vCPUs (AMD EPYC, Intel Xeon).", "relaxation of the lowest candidates by B3LYP-D4 in C-PCM water, in PySCF, 6 runs (32 atoms): 62 to 836 s each on 16 vCPUs (AMD EPYC, Intel Xeon).", "vibrations by B3LYP-D4 in C-PCM water, in PySCF, 12 runs (32 atoms): 984 to 2,336 s each on 32 vCPUs (AMD EPYC, Intel Xeon).", "def2-TZVPD single points in PySCF, in four functionals in SMD water, and in ωB97M-V also in C-PCM and a vacuum, 13 runs (32 atoms): 802 to 1,218 s each on 8 vCPUs (AMD EPYC, Intel Xeon).", "search by a learned potential (OrbMol-v2) plus a model of solvation, 3 runs (12 to 20 atoms): 106 to 636 s each on 16 vCPUs (AMD EPYC, Intel Xeon).", "relaxation of the lowest candidates by B3LYP-D4 in C-PCM water, in PySCF, 4 runs (3 to 12 atoms): 17 to 201 s each on 4 vCPUs (AMD EPYC).", "vibrations by B3LYP-D4 in C-PCM water, in PySCF, 4 runs (3 to 12 atoms): 7 to 288 s each on 4 vCPUs (AMD EPYC, Intel Xeon).", "relaxation of the lowest candidates by B3LYP-D4 in C-PCM water, in PySCF, 2 runs (20 atoms): 146 to 182 s each on 8 vCPUs (AMD EPYC).", "vibrations by B3LYP-D4 in C-PCM water, in PySCF, 2 runs (20 atoms): 343 to 352 s each on 16 vCPUs (AMD EPYC, Intel Xeon).", "def2-TZVPD single points in PySCF, in four functionals in SMD water, and in ωB97M-V also in C-PCM and a vacuum, 6 runs (3 to 20 atoms): 18 to 464 s each on 4 vCPUs (AMD EPYC, Intel Xeon).", "search by a learned potential (OrbMol-v2) plus a model of solvation, 3 runs (3 to 8 atoms): 10 to 157 s each on 4 vCPUs (AMD EPYC, Intel Xeon)."]}